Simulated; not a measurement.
{"formula": "GaN", "space_group": "P6_3mc", "property": "the optical frequencies, with the atoms that move in each", "method": {"name": "lattice dynamics at Γ, starting from the crystal as relaxed in HSE06", "program": "our DFT code", "run_in": "HSE06", "as_run": ["Our DFT code calculated the vibrations at Γ by perturbation theory in HSE06, for the relaxed crystal."], "in_general": "The harmonic frequencies at the zone centre of the primitive cell are calculated in the ground state's own method and magnetic order, for a metal or an insulator. They leave out the longitudinal shift, anharmonicity and the rest of the zone, so they can't show that a crystal is stable. Against 15 or more crystals' measurements, r²SCAN's and HSE06's highest frequency was typically 2 or 3% off, more if soft. Our DFT code gives the force constants, or VASP the forces on displaced atoms, from which our own scripts take them. The scripts impose the crystal's symmetry and the acoustic sum rule, and find the modes."}, "notes": ["Our DFT code calculated the vibrations at Γ by perturbation theory in HSE06, for the relaxed crystal."], "values": {"lowest_optical_vibration_at_Γ_in_cm⁻¹": 145, "highest_vibration_at_Γ_without_the_longitudinal_shift_in_cm⁻¹": 708}, "structure": {"cell": {"a": 3.185, "c": 5.177}, "sites": [["Ga", "2b", "1/3", "2/3", 0], ["N", "2b", "1/3", "2/3", 0.3772]], "relaxed_in": "HSE06", "starting_structure": "a calculated one from the Materials Project"}, "notes_on_the_results": {"notes": ["Optical vibrations at Γ in cm⁻¹, each with the element that has the largest share of its kinetic energy: 145 (×2, 89% Ga), 338 (100% Ga), 533 (83% N), 558 (×2, 83% N), 569 (×2, 89% N), 708 (100% N). In a polar crystal these are the transverse frequencies.", "Each element's frequency in cm⁻¹, if one of its atoms moved in every primitive cell, all in step, with the other atoms held, as a root mean square over sites and directions: Ga 251 and N 553. That leaves out the forces between an atom and its own copies, the nearest 3.2 Å away, so an atom that moved alone could be far faster. The root mean square of all the frequencies at Γ, with the three acoustic ones as zero, is 429 cm⁻¹."]}, "run_times": {"this_calculation": ["Our DFT code, HSE06 DFPT Γ-point phonons with their ground state (4 atoms, 486 k-points): 3.6 min on 16 vCPUs (Intel Xeon)."]}}